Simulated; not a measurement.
{"formula": "Ba3Ir4Sn16", "space_group": "I4/mmm", "property": "relaxed structure and formation energy", "method": {"name": "r²SCAN", "program": "dft", "known_error": "On alloys and other crystals with few anions or none in our tests, it missed measured formation enthalpies by 0.05 eV per atom and volumes by 1.5% on average. Its competing phases and elements may have used any of our builds. Put on one zero, their energies agreed within 0.13 meV per atom in nine of ten, but about one magnetic run in fifty ended in another state."}, "notes": ["A learned potential took the relaxation's first steps, and DFT finished it. No distortion of lower symmetry was looked for, except any that an order of spins or orbitals brings, so the crystal may be unstable against one.", "The values with spin–orbit coupling rest on a further run, with no atom moved. All the others leave it out.", "The hull is built from a list of measured and predicted phases of these elements, in the same method. Most of those were relaxed by a learned potential and then loosely by DFT, which in a few left the potential's cell as it was.", "In our tests the cohesive energies of 22 transition metals missed by 0.4 eV per atom on average, and a compound carries its elements' errors in proportion.", "The states at the Fermi level are averaged over about 0.1 eV.", "A label such as Ba1 counts that element's sites, in the structure's order.", "The formation energy is relative to bcc Ba, fcc Ir and grey Sn.", "Our list of phases has no other structure of this formula, so none was compared.", "r²SCAN puts grey tin, the reference for Sn, about 0.1 eV per atom too far below white tin, the metal (against the real difference in Mehl et al., arXiv:2010.07168). So a metal's formation energy can be about 0.1 eV too high for each Sn atom, as our fit to measured intermetallics also finds, with a wide scatter. That changes its energy above the hull only where elemental Sn is a competing phase."], "values": {"formation_energy_eV_per_atom": -0.383, "energy_above_hull_meV_per_atom": 45, "cohesive_energy_eV_per_atom": 4.16, "band_gap_eV": 0.0, "states_at_fermi_level_per_eV_per_atom": 0.51, "unenhanced_sommerfeld_coefficient_mJ_per_K2_per_mol_of_atoms": 1.2, "density_g_per_cm3": 8.12, "volume_Å3_per_atom": 27.38, "magnetic_order": "none", "formation_energy_with_spin_orbit_eV_per_atom": -0.378, "band_gap_with_spin_orbit_eV": 0.0, "states_at_fermi_level_with_spin_orbit_per_eV_per_atom": 0.48, "dimensions_of_bonding": 3, "is_polar": false, "nearest_neighbours_Å": {"Ir–Sn": 2.67, "Sn–Sn": 2.76, "Ba–Sn": 3.8}, "neighbours": {"Ba1": "16 Sn (8 at 3.88 and 8 at 3.96 Å) and 8 Ir at 4.19 Å", "Ba2": "16 Sn (4 at 3.80, 4 at 3.85 and 8 at 3.99 Å) and 2 Ir at 3.99 Å", "Ir": "6 Sn (4 at 2.67 and 2 at 2.68 Å) and 3 Ba (1 at 3.99 and 2 at 4.19 Å)", "Sn1 and Sn2": "5 Sn at 2.76 to 3.06 Å and 4 Ba at 3.80 to 3.85 Å", "Sn3": "2 Ir at 2.68 Å, 3 Sn (2 at 2.89 and 1 at 3.04 Å) and 2 Ba at 3.88 Å [4 more Sn at 3.60 Å]", "Sn4": "2 Ir at 2.67 Å (141° apart), 2 Sn at 3.04 and 3.06 Å and 3 Ba (1 at 3.96 and 2 at 3.99 Å) [6 more Sn at 3.48 to 3.65 Å]"}, "lowest_mixture_of_other_formulas": [{"formula": "IrSn2", "space_group": "Fm-3m", "share_of_atoms": 0.522, "formation_energy_eV_per_atom": -0.298, "structure_is_from": "the Materials Project"}, {"formula": "BaSn2", "space_group": "P-3m1", "share_of_atoms": 0.391, "formation_energy_eV_per_atom": -0.696, "structure_is_from": "the Materials Project"}, {"formula": "Sn", "share_of_atoms": 0.087}], "energy_above_that_mixture_meV_per_atom": 45}, "structure": {"cell": {"a": 7.13, "c": 24.77}, "sites": [["Ba", "2a", 0, 0, 0], ["Ba", "4d", 0, 0.5, 0.25], ["Ir", "8g", 0, 0.5, 0.0891], ["Sn", "4e", 0, 0, 0.1971], ["Sn", "4e", 0, 0, 0.3084], ["Sn", "8j", 0.2131, 0.5, 0], ["Sn", "16m", 0.2443, 0.2443, 0.1249]], "relaxed_in": "r²SCAN", "before_relaxation": {"source": "a guess, made by putting other elements into another crystal's structure, and relaxing or resizing it with learned potentials", "space_group": "I4/mmm", "cell": {"a": 7.072, "c": 25.111}, "sites": [["Ba", "2a", 0, 0, 0], ["Ba", "4d", 0, 0.5, 0.25], ["Ir", "8g", 0, 0.5, 0.0888], ["Sn", "4e", 0, 0, 0.1959], ["Sn", "4e", 0, 0, 0.3071], ["Sn", "8j", 0.2108, 0.5, 0], ["Sn", "16m", 0.2475, 0.2475, 0.1256]]}}, "notes_on_the_results": {"notes": ["The relaxed crystal is itself among the listed phases, one built by analogy with a form of Ba₃Ir₄Ge₁₆.", "No lower state came from starting with parallel or opposed spins."]}, "run_times": {"relaxation_and_ground_state": ["The learned potential PET-MAD, first guess at the structure, which DFT may not use (23 atoms): 9 s on 4 vCPUs (Intel Xeon).", "r²SCAN single point, 3 runs (23 atoms): from 34 s (64 k-points, light settings) to 49 s (25 k-points, spin-polarised) on 4 vCPUs (Intel Xeon), summing to 2.0 min.", "r²SCAN single point, 8 runs: from 19 s (23 atoms, 147 k-points) to 55 s (23 atoms, 75 k-points, spin-polarised, light settings) on 16 vCPUs (Intel Xeon), summing to 4.7 min.", "r²SCAN relaxation (23 atoms, 64 k-points, 5 steps): 40 s on 16 vCPUs (Intel Xeon).", "r²SCAN single point with band energies (23 atoms, 72 k-points, bands at 58 k-points): 48 s on 16 vCPUs (Intel Xeon).", "r²SCAN single point with density of states (23 atoms, 32 k-points, 256-point k-mesh for the density of states): 25 s on 16 vCPUs (Intel Xeon).", "r²SCAN+SOC single point with density of states (23 atoms, 32 k-points, 256-point k-mesh for the density of states): 90 s on 16 vCPUs (Intel Xeon).", "Together these used 2.3 vCPU-hours."]}}